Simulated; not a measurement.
{"material": "monolayer InSe on Cd(0001)", "family": "contacts to monolayer semiconductors", "design": {"channel": "InSe", "contact": "Cd", "face": null}, "system": "monolayer InSe on Cd(0001)", "channel": "InSe", "contact": "Cd", "contact_structure": "hcp", "contact_face": "(0001)", "method": "One unstrained sheet on a slab of the contact, relaxed in r²SCAN+rVV10 by our DFT code, with 0.1 eV of Gaussian smearing, from a structure that the learned potential PET-MAD had chosen and relaxed. The free sheet's HSE06 band edges, with spin–orbit shifts from r²SCAN in VASP, are placed by the electrostatic potential at the sheet's innermost atoms. The values are the cells' weighted mean.", "check_against_measurements": {"summary": "Against published spectra of 18 monolayers on clean conductors (such as those of Bruix et al.), hole barriers were 0.20 eV off (root mean square, and 0.64 at worst), and the change from one channel to another 0.13 eV off, while three monolayer transistors' electron barriers (Xing et al. and Liu et al.) were 0.16 to 0.63 eV under the calculated ones. The change from one contact to another is much less sure: in those spectra it was 0.23 eV off, no better than predicting no change (0.20), and in devices, mostly of thicker flakes that were calculated as one sheet, it was 0.34 eV off against 0.42, a gain that rests on one laboratory's series, with only 5 of 14 large calculated changes measured at half their size or more. One more measured contact gave no result, as its relaxation didn't settle. A later comparison, with one spectrum each of MoSSe, WSSe, PtTe₂, phosphorene, arsenene and PbI₂ (such as that of Sakano et al.), was worse: their hole barriers were 0.38 eV off (0.73 for phosphorene), and a change of channel 0.41 eV, against 0.73 for predicting none. Beyond those, only the dichalcogenides of Mo and W, PtSe₂, InSe and GaSe were compared. The other properties, the metallic compounds and most of the other contacts weren't.", "properties": {"electron barrier": {"bar": "missed, with an error of 0.23 eV in a change of contact in spectra, against 0.20 for predicting no change, though it met the bar in devices and, over all the spectra, for a change of channel", "least_change_taken_as_resolved": "0.45 eV"}, "hole barrier": {"bar": "missed, with an error of 0.23 eV in a change of contact in spectra, against 0.20 for predicting no change, though it met the bar in devices and, over all the spectra, for a change of channel", "least_change_taken_as_resolved": "0.45 eV"}}, "failed": {"a barrier's change between two contacts, against spectra": "an error in a change of 0.23 eV, against a bar of 0.40 and 0.20 for predicting no change, though it beat that against devices"}}, "limits": "This is an ideal, clean and static contact to an undoped sheet, unlike a metal that is evaporated straight onto one. The free sheet's edges are moved rigidly, which leaves out the contact's screening of the gap and the mixing of their states. Barriers read from transistors can be far lower. Only pure Fe, Co and Ni have spin, and no charge density wave is looked for, though a contact's free top layer can relax into one. The sheet can shift one thin slab's work function by up to about 0.3 eV.", "definitions": "The electron barrier is the sheet's conduction edge less the Fermi level, and the hole barrier the Fermi level less its valence edge. The spacing is between the two facing planes of atoms. The work of separation parts the two without letting either relax.", "free_sheet": {"structure": "GaSe type", "lattice_A": [4.007, 4.007], "ionisation_energy_eV": 6.473, "electron_affinity_eV": 4.061}, "values": {"electron_barrier_eV": 0.042, "hole_barrier_eV": 2.37, "work_function_of_slab_underside_eV": 3.891, "vacuum_level_change_on_adding_sheet_eV": 0.269, "rigid_work_of_separation_J_per_m2": 0.379, "spacing_between_outer_planes_A": 3.263}, "cells": [{"contact_thickness": "4 planes", "contact_strains": [-0.0023, -0.0023], "area_A2": 97.34, "weight": 0.5, "values": {"electron_barrier_eV": 0.054, "hole_barrier_eV": 2.358, "work_function_of_slab_underside_eV": 3.927, "vacuum_level_change_on_adding_sheet_eV": 0.238, "rigid_work_of_separation_J_per_m2": 0.37, "spacing_between_outer_planes_A": 3.269}, "largest_force_eV_per_A": 0.012, "structure_from_learned_potential": {"cell_A": [[-2.004, 10.411, 0.0], [-8.014, -6.941, 0.0], [0.0, 0.0, 31.388]], "symbols": ["In", "In", "Se", "Se", "In", "In", "Se", "Se", "In", "In", "Se", "Se", "In", "In", "Se", "Se", "In", "In", "Se", "Se", "In", "In", "Se", "Se", "In", "In", "Se", "Se", "Cd", "Cd", "Cd", "Cd", "Cd", "Cd", "Cd", "Cd", "Cd", "Cd", "Cd", "Cd", "Cd", "Cd", "Cd", "Cd", "Cd", "Cd", "Cd", "Cd", "Cd", "Cd", "Cd", "Cd", "Cd", "Cd", "Cd", "Cd", "Cd", "Cd", "Cd", "Cd", "Cd", "Cd", "Cd", "Cd", "Cd", "Cd", "Cd", "Cd", "Cd", "Cd", "Cd", "Cd", "Cd", "Cd", "Cd", "Cd", "Cd", "Cd", "Cd", "Cd"], "positions_A": [[-14.973, -1.341, 23.104], [-14.968, -1.379, 20.295], [-14.982, 0.969, 24.388], [-14.964, 0.968, 19.027], [-16.979, 2.132, 23.105], [-17.0, 2.124, 20.298], [-16.975, 4.446, 24.381], [-16.974, 4.428, 18.964], [-12.967, 2.132, 23.138], [-12.961, 2.116, 20.342], [-12.966, 4.457, 24.387], [-12.964, 4.415, 19.009], [-14.972, 5.604, 23.102], [-14.984, 5.585, 20.294], [-14.971, 7.917, 24.38], [-14.972, 7.895, 18.96], [-8.96, 2.132, 23.099], [-8.954, 2.128, 20.287], [-8.965, 4.443, 24.378], [-8.957, 4.431, 18.952], [-10.963, 5.604, 23.094], [-10.944, 5.598, 20.284], [-10.967, 7.913, 24.38], [-10.962, 7.902, 18.947], [-12.967, 9.07, 23.096], [-12.966, 9.035, 20.287], [-12.957, 11.378, 24.387], [-12.981, 11.371, 19.002], [-0.004, 0.005, 15.75], [-1.231, 2.671, 15.646], [-2.925, 0.274, 15.94], [-4.622, -2.135, 15.977], [-6.311, -4.529, 15.684], [-2.467, 5.345, 15.644], [-4.157, 2.933, 15.673], [-5.853, 0.532, 15.818], [-7.544, -1.865, 15.691], [-3.693, 8.012, 15.928], [-5.388, 5.613, 15.788], [-7.086, 3.207, 15.65], [-8.787, 0.804, 15.644], [-1.541, -0.712, 12.793], [-2.774, 1.958, 12.793], [-4.47, -0.445, 12.793], [-6.165, -2.847, 12.793], [-7.86, -5.25, 12.793], [-4.007, 4.627, 12.793], [-5.702, 2.224, 12.793], [-7.398, -0.178, 12.793], [-1.079, 4.36, 12.793], [-5.24, 7.296, 12.793], [-6.935, 4.894, 12.793], [-8.631, 2.492, 12.793], [-2.312, 7.03, 12.793], [0.0, 0.0, 9.917], [-1.233, 2.669, 9.917], [-2.928, 0.267, 9.917], [-4.624, -2.136, 9.917], [-6.319, -4.538, 9.917], [-2.466, 5.339, 9.917], [-4.161, 2.936, 9.917], [-5.857, 0.534, 9.917], [-7.552, -1.869, 9.917], [-3.699, 8.008, 9.917], [-5.394, 5.606, 9.917], [-7.09, 3.203, 9.917], [-8.785, 0.801, 9.917], [-1.541, -0.712, 7.0], [-2.774, 1.958, 7.0], [-4.47, -0.445, 7.0], [-6.165, -2.847, 7.0], [-7.86, -5.25, 7.0], [-4.007, 4.627, 7.0], [-5.702, 2.224, 7.0], [-7.398, -0.178, 7.0], [-1.079, 4.36, 7.0], [-5.24, 7.296, 7.0], [-6.935, 4.894, 7.0], [-8.631, 2.492, 7.0], [-2.312, 7.03, 7.0]]}, "structure_after_dft": {"cell_A": [[-2.004, 10.411, 0.0], [-8.014, -6.941, 0.0], [0.0, 0.0, 31.388]], "symbols": ["In", "In", "Se", "Se", "In", "In", "Se", "Se", "In", "In", "Se", "Se", "In", "In", "Se", "Se", "In", "In", "Se", "Se", "In", "In", "Se", "Se", "In", "In", "Se", "Se", "Cd", "Cd", "Cd", "Cd", "Cd", "Cd", "Cd", "Cd", "Cd", "Cd", "Cd", "Cd", "Cd", "Cd", "Cd", "Cd", "Cd", "Cd", "Cd", "Cd", "Cd", "Cd", "Cd", "Cd", "Cd", "Cd", "Cd", "Cd", "Cd", "Cd", "Cd", "Cd", "Cd", "Cd", "Cd", "Cd", "Cd", "Cd", "Cd", "Cd", "Cd", "Cd", "Cd", "Cd", "Cd", "Cd", "Cd", "Cd", "Cd", "Cd", "Cd", "Cd"], "positions_A": [[-14.955, -1.337, 23.064], [-14.952, -1.352, 20.275], [-14.962, 0.973, 24.344], [-14.949, 0.985, 19.013], [-16.961, 2.135, 23.068], [-16.974, 2.139, 20.281], [-16.958, 4.452, 24.333], [-16.955, 4.442, 18.968], [-12.949, 2.135, 23.095], [-12.947, 2.136, 20.315], [-12.95, 4.459, 24.342], [-12.95, 4.435, 18.998], [-14.953, 5.607, 23.061], [-14.963, 5.606, 20.272], [-14.954, 7.92, 24.337], [-14.955, 7.918, 18.965], [-8.943, 2.134, 23.055], [-8.941, 2.141, 20.264], [-8.946, 4.445, 24.331], [-8.943, 4.45, 18.961], [-10.946, 5.608, 23.06], [-10.936, 5.612, 20.269], [-10.948, 7.917, 24.34], [-10.948, 7.921, 18.964], [-12.949, 9.073, 23.064], [-12.953, 9.066, 20.274], [-12.94, 11.384, 24.343], [-12.967, 11.39, 18.993], [-0.005, -0.002, 15.685], [-1.235, 2.669, 15.627], [-2.926, 0.269, 15.868], [-4.626, -2.133, 15.909], [-6.319, -4.532, 15.662], [-2.472, 5.342, 15.624], [-4.162, 2.932, 15.627], [-5.854, 0.534, 15.75], [-7.549, -1.865, 15.653], [-3.701, 8.008, 15.851], [-5.398, 5.611, 15.72], [-7.09, 3.205, 15.642], [-8.788, 0.8, 15.635], [-1.541, -0.712, 12.8], [-2.774, 1.958, 12.8], [-4.47, -0.445, 12.8], [-6.165, -2.847, 12.8], [-7.86, -5.25, 12.8], [-4.007, 4.627, 12.8], [-5.702, 2.224, 12.8], [-7.398, -0.178, 12.8], [-1.079, 4.36, 12.8], [-5.24, 7.296, 12.8], [-6.935, 4.894, 12.8], [-8.631, 2.492, 12.8], [-2.312, 7.03, 12.8], [0.0, 0.0, 9.955], [-1.233, 2.669, 9.955], [-2.928, 0.267, 9.955], [-4.624, -2.136, 9.955], [-6.319, -4.538, 9.955], [-2.466, 5.339, 9.955], [-4.161, 2.936, 9.955], [-5.857, 0.534, 9.955], [-7.552, -1.869, 9.955], [-3.699, 8.008, 9.955], [-5.394, 5.606, 9.955], [-7.09, 3.203, 9.955], [-8.785, 0.801, 9.955], [-1.541, -0.712, 7.095], [-2.774, 1.958, 7.095], [-4.47, -0.445, 7.095], [-6.165, -2.847, 7.095], [-7.86, -5.25, 7.095], [-4.007, 4.627, 7.095], [-5.702, 2.224, 7.095], [-7.398, -0.178, 7.095], [-1.079, 4.36, 7.095], [-5.24, 7.296, 7.095], [-6.935, 4.894, 7.095], [-8.631, 2.492, 7.095], [-2.312, 7.03, 7.095]]}}, {"contact_thickness": "5 planes", "contact_strains": [-0.0023, -0.0023], "area_A2": 97.34, "weight": 0.5, "values": {"electron_barrier_eV": 0.03, "hole_barrier_eV": 2.382, "work_function_of_slab_underside_eV": 3.855, "vacuum_level_change_on_adding_sheet_eV": 0.3, "rigid_work_of_separation_J_per_m2": 0.389, "spacing_between_outer_planes_A": 3.256}, "largest_force_eV_per_A": 0.031, "structure_from_learned_potential": {"cell_A": [[-2.004, 10.411, 0.0], [-8.014, -6.941, 0.0], [0.0, 0.0, 34.316]], "symbols": ["In", "In", "Se", "Se", "In", "In", "Se", "Se", "In", "In", "Se", "Se", "In", "In", "Se", "Se", "In", "In", "Se", "Se", "In", "In", "Se", "Se", "In", "In", "Se", "Se", "Cd", "Cd", "Cd", "Cd", "Cd", "Cd", "Cd", "Cd", "Cd", "Cd", "Cd", "Cd", "Cd", "Cd", "Cd", "Cd", "Cd", "Cd", "Cd", "Cd", "Cd", "Cd", "Cd", "Cd", "Cd", "Cd", "Cd", "Cd", "Cd", "Cd", "Cd", "Cd", "Cd", "Cd", "Cd", "Cd", "Cd", "Cd", "Cd", "Cd", "Cd", "Cd", "Cd", "Cd", "Cd", "Cd", "Cd", "Cd", "Cd", "Cd", "Cd", "Cd", "Cd", "Cd", "Cd", "Cd", "Cd", "Cd", "Cd", "Cd", "Cd", "Cd", "Cd", "Cd", "Cd"], "positions_A": [[-15.875, 0.116, 26.024], [-15.899, 0.106, 23.211], [-15.872, 2.428, 27.303], [-15.867, 2.404, 21.861], [-17.872, 3.585, 26.018], [-17.851, 3.57, 23.202], [-17.89, 5.89, 27.313], [-17.86, 5.891, 21.891], [-13.866, 3.578, 26.02], [-13.865, 3.528, 23.207], [-13.864, 5.885, 27.316], [-13.874, 5.883, 21.945], [-15.875, 7.053, 26.062], [-15.882, 7.023, 23.264], [-15.875, 9.378, 27.316], [-15.858, 9.343, 21.958], [-9.86, 3.584, 26.014], [-9.862, 3.568, 23.197], [-9.852, 5.888, 27.311], [-9.869, 5.882, 21.874], [-11.86, 7.049, 26.046], [-11.849, 7.028, 23.239], [-11.853, 9.366, 27.314], [-11.866, 9.34, 21.922], [-13.861, 10.528, 26.05], [-13.849, 10.52, 23.245], [-13.863, 12.848, 27.311], [-13.861, 12.804, 21.876], [0.004, 0.003, 18.58], [-1.235, 2.677, 18.659], [-2.924, 0.276, 18.606], [-4.616, -2.138, 18.638], [-6.308, -4.542, 18.624], [-2.463, 5.344, 18.85], [-4.156, 2.937, 18.907], [-5.85, 0.543, 18.628], [-7.551, -1.867, 18.616], [-3.698, 8.005, 18.683], [-5.393, 5.608, 18.937], [-7.082, 3.206, 18.752], [-8.786, 0.804, 18.594], [-1.541, -0.712, 15.731], [-2.774, 1.958, 15.731], [-4.47, -0.445, 15.731], [-6.165, -2.847, 15.731], [-7.86, -5.25, 15.731], [-4.007, 4.627, 15.731], [-5.702, 2.224, 15.731], [-7.398, -0.178, 15.731], [-1.079, 4.36, 15.731], [-5.24, 7.296, 15.731], [-6.935, 4.894, 15.731], [-8.631, 2.492, 15.731], [-2.312, 7.03, 15.731], [0.0, 0.0, 12.828], [-1.233, 2.669, 12.828], [-2.928, 0.267, 12.828], [-4.624, -2.136, 12.828], [-6.319, -4.538, 12.828], [-2.466, 5.339, 12.828], [-4.161, 2.936, 12.828], [-5.857, 0.534, 12.828], [-7.552, -1.869, 12.828], [-3.699, 8.008, 12.828], [-5.394, 5.606, 12.828], [-7.09, 3.203, 12.828], [-8.785, 0.801, 12.828], [-1.541, -0.712, 9.932], [-2.774, 1.958, 9.932], [-4.47, -0.445, 9.932], [-6.165, -2.847, 9.932], [-7.86, -5.25, 9.932], [-4.007, 4.627, 9.932], [-5.702, 2.224, 9.932], [-7.398, -0.178, 9.932], [-1.079, 4.36, 9.932], [-5.24, 7.296, 9.932], [-6.935, 4.894, 9.932], [-8.631, 2.492, 9.932], [-2.312, 7.03, 9.932], [0.0, 0.0, 7.0], [-1.233, 2.669, 7.0], [-2.928, 0.267, 7.0], [-4.624, -2.136, 7.0], [-6.319, -4.538, 7.0], [-2.466, 5.339, 7.0], [-4.161, 2.936, 7.0], [-5.857, 0.534, 7.0], [-7.552, -1.869, 7.0], [-3.699, 8.008, 7.0], [-5.394, 5.606, 7.0], [-7.09, 3.203, 7.0], [-8.785, 0.801, 7.0]]}, "structure_after_dft": {"cell_A": [[-2.004, 10.411, 0.0], [-8.014, -6.941, 0.0], [0.0, 0.0, 34.316]], "symbols": ["In", "In", "Se", "Se", "In", "In", "Se", "Se", "In", "In", "Se", "Se", "In", "In", "Se", "Se", "In", "In", "Se", "Se", "In", "In", "Se", "Se", "In", "In", "Se", "Se", "Cd", "Cd", "Cd", "Cd", "Cd", "Cd", "Cd", "Cd", "Cd", "Cd", "Cd", "Cd", "Cd", "Cd", "Cd", "Cd", "Cd", "Cd", "Cd", "Cd", "Cd", "Cd", "Cd", "Cd", "Cd", "Cd", "Cd", "Cd", "Cd", "Cd", "Cd", "Cd", "Cd", "Cd", "Cd", "Cd", "Cd", "Cd", "Cd", "Cd", "Cd", "Cd", "Cd", "Cd", "Cd", "Cd", "Cd", "Cd", "Cd", "Cd", "Cd", "Cd", "Cd", "Cd", "Cd", "Cd", "Cd", "Cd", "Cd", "Cd", "Cd", "Cd", "Cd", "Cd", "Cd"], "positions_A": [[-15.872, 0.097, 25.989], [-15.886, 0.111, 23.192], [-15.872, 2.412, 27.26], [-15.87, 2.418, 21.871], [-17.873, 3.569, 25.984], [-17.865, 3.58, 23.186], [-17.883, 5.875, 27.271], [-17.867, 5.9, 21.888], [-13.864, 3.564, 25.989], [-13.868, 3.558, 23.192], [-13.864, 5.873, 27.273], [-13.874, 5.895, 21.92], [-15.873, 7.037, 26.016], [-15.879, 7.041, 23.228], [-15.873, 9.358, 27.273], [-15.865, 9.353, 21.922], [-9.86, 3.567, 25.986], [-9.865, 3.577, 23.189], [-9.854, 5.876, 27.27], [-9.869, 5.89, 21.88], [-11.86, 7.034, 26.005], [-11.858, 7.044, 23.214], [-11.856, 9.352, 27.27], [-11.873, 9.353, 21.906], [-13.863, 10.511, 26.007], [-13.865, 10.523, 23.216], [-13.864, 12.828, 27.272], [-13.867, 12.82, 21.88], [0.002, 0.001, 18.526], [-1.236, 2.671, 18.61], [-2.929, 0.269, 18.565], [-4.62, -2.136, 18.594], [-6.316, -4.538, 18.6], [-2.464, 5.339, 18.768], [-4.16, 2.935, 18.802], [-5.856, 0.537, 18.606], [-7.552, -1.87, 18.572], [-3.698, 8.004, 18.62], [-5.393, 5.607, 18.807], [-7.087, 3.205, 18.676], [-8.785, 0.8, 18.558], [-1.541, -0.712, 15.698], [-2.774, 1.958, 15.698], [-4.47, -0.445, 15.698], [-6.165, -2.847, 15.698], [-7.86, -5.25, 15.698], [-4.007, 4.627, 15.698], [-5.702, 2.224, 15.698], [-7.398, -0.178, 15.698], [-1.079, 4.36, 15.698], [-5.24, 7.296, 15.698], [-6.935, 4.894, 15.698], [-8.631, 2.492, 15.698], [-2.312, 7.03, 15.698], [0.0, 0.0, 12.819], [-1.233, 2.669, 12.819], [-2.928, 0.267, 12.819], [-4.624, -2.136, 12.819], [-6.319, -4.538, 12.819], [-2.466, 5.339, 12.819], [-4.161, 2.936, 12.819], [-5.857, 0.534, 12.819], [-7.552, -1.869, 12.819], [-3.699, 8.008, 12.819], [-5.394, 5.606, 12.819], [-7.09, 3.203, 12.819], [-8.785, 0.801, 12.819], [-1.541, -0.712, 9.972], [-2.774, 1.958, 9.972], [-4.47, -0.445, 9.972], [-6.165, -2.847, 9.972], [-7.86, -5.25, 9.972], [-4.007, 4.627, 9.972], [-5.702, 2.224, 9.972], [-7.398, -0.178, 9.972], [-1.079, 4.36, 9.972], [-5.24, 7.296, 9.972], [-6.935, 4.894, 9.972], [-8.631, 2.492, 9.972], [-2.312, 7.03, 9.972], [0.0, 0.0, 7.115], [-1.233, 2.669, 7.115], [-2.928, 0.267, 7.115], [-4.624, -2.136, 7.115], [-6.319, -4.538, 7.115], [-2.466, 5.339, 7.115], [-4.161, 2.936, 7.115], [-5.857, 0.534, 7.115], [-7.552, -1.869, 7.115], [-3.699, 8.008, 7.115], [-5.394, 5.606, 7.115], [-7.09, 3.203, 7.115], [-8.785, 0.801, 7.115]]}}], "notes_on_the_results": {"notes": ["in the slab's own method the sheet's conduction edge lies at −0.11 eV from the Fermi level, so with 0.1 eV of smearing electrons enter that band and hold the Fermi level there; the electron barrier uses HSE06's edge with its spin–orbit shift, which lies at +0.15 eV from that one"]}, "run_times": ["starting structure from the learned potential PET-MAD, 2 runs (80 to 93 atoms): 31 to 49 s each on 16 vCPUs (AMD EPYC).", "r²SCAN+rVV10 relaxation in our DFT code, 2 runs (80 to 93 atoms): 638 to 1,048 s each on 16 vCPUs (AMD EPYC).", "r²SCAN+rVV10 single point in our DFT code, 2 runs (80 to 93 atoms): 139 to 339 s each on 60 vCPUs (AMD EPYC).", "r²SCAN+rVV10 single points on the whole and its two parts in our DFT code, 2 runs (80 to 93 atoms): 413 to 687 s each on 16 vCPUs (AMD EPYC)."]}